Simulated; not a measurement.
{"formula": "K2CaPbCl6", "space_group": "P2_1/c", "property": "Bader charges", "method": {"name": "r²SCAN+rVV10, with Bader's analysis of the density", "program": "our DFT code", "known_error": "In our tests on over 100 crystals, our DFT code's and VASP's mean charges of an element differed by 0.01 e in the median, and by about 0.3 e at most, in perchlorates, where our DFT code's match a calculation with all the electrons."}, "notes": ["A Bader charge is not an oxidation state: in a salt it's usually smaller, and in an alloy it also counts how the atoms share the space.", "Our own script averages the atoms' charges, and gives any maximum of the density on a bond between two like atoms of a non-metal or metalloid to those atoms.", "The values leave out spin–orbit coupling.", "The remaining notes are on the crystal's structure and ground state.", "Without spin–orbit coupling, the gap in r²SCAN+rVV10 of a halide of Tl or Pb is typically about 10% too narrow.", "With spin–orbit coupling a gap in r²SCAN+rVV10 is usually too narrow, so it needn't be nearer the real one than the gap without."], "structure": {"cell": {"a": 7.187, "b": 7.76, "c": 12.728, "beta": 124.54}, "sites": [["K", "4e", 0.2181, 0.0849, 0.7497], ["Ca", "2a", 0, 0, 0], ["Pb", "2d", 0.5, 0, 0.5], ["Cl", "4e", 0.1121, 0.2001, 0.4364], ["Cl", "4e", 0.2478, 0.6852, 0.4393], ["Cl", "4e", 0.3675, 0.042, 0.2425]], "relaxed_in": "r²SCAN+rVV10", "starting_structure": "a calculated one from the Alexandria database"}, "values": {"mean_charges_e": {"K": 0.87, "Ca": 1.59, "Pb": 1.34, "Cl": -0.78}, "mean_basin_volumes_Å3": {"K": 21.5, "Ca": 13.0, "Pb": 23.8, "Cl": 35.4}}, "ground_state": {"method": "r²SCAN+rVV10", "program": "our DFT code", "energy_above_hull_meV_per_atom": 22, "magnetic_order": "none"}, "run_times": {"this_property": ["Our DFT code, r²SCAN+rVV10 single point with Bader charges (20 atoms, 72 k-points): 22 s on 16 vCPUs (Intel Xeon)."]}}